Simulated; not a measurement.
{"formula": "Mg3Pd12Zn", "space_group": "P4/mmm", "property": "electric field gradients and quadrupole couplings", "method": {"name": "r²SCAN", "program": "our DFT code", "known_error": "In our tests on 74 crystals, 83 quadrupole couplings of various elements lay typically 10% from the measured ones, and within 25% four times in five, though small ones can be far off."}, "notes": ["The gradients are for atoms at rest. Vzz is the tensor's principal value of largest size. A coupling is the size of eQVzz/h, for the isotope's tabulated quadrupole moment Q (Stone, IAEA, INDC(NDS)-0833, 2021). A site's number counts its element's sites in the structure's order."], "caution": "Some of these results are doubtful; see the notes after them.", "values": {"sites": {"Mg1": {"Vzz_1e21_V_per_m2": 0.02}, "Mg2": {"Vzz_1e21_V_per_m2": 0.01}, "Pd1": {"Vzz_1e21_V_per_m2": -4.7, "asymmetry": 0.0, "isotope": "105Pd", "quadrupole_coupling_size_MHz": 74.9, "highest_NQR_line_MHz": 22.5}, "Pd2": {"Vzz_1e21_V_per_m2": -1.43, "asymmetry": 0.0, "isotope": "105Pd", "quadrupole_coupling_size_MHz": 22.8, "highest_NQR_line_MHz": 6.85}, "Pd3": {"Vzz_1e21_V_per_m2": -4.46, "asymmetry": 0.0, "isotope": "105Pd", "quadrupole_coupling_size_MHz": 71.2, "highest_NQR_line_MHz": 21.4}, "Pd4": {"Vzz_1e21_V_per_m2": -4.22, "asymmetry": 0.14, "isotope": "105Pd", "quadrupole_coupling_size_MHz": 67.4, "highest_NQR_line_MHz": 20.1}, "Pd5": {"Vzz_1e21_V_per_m2": -2.87, "asymmetry": 0.18, "isotope": "105Pd", "quadrupole_coupling_size_MHz": 45.8, "highest_NQR_line_MHz": 13.6}, "Zn": {"Vzz_1e21_V_per_m2": -0.17, "asymmetry": 0.0, "Vzz_axis": "along c", "isotope": "67Zn", "quadrupole_coupling_size_MHz": 0.508, "highest_NQR_line_MHz": 0.152}}}, "structure": {"cell": {"a": 3.917, "c": 15.667}, "sites": [["Mg", "1a", 0, 0, 0], ["Mg", "2g", 0, 0, 0.2527], ["Pd", "1c", 0.5, 0.5, 0], ["Pd", "1d", 0.5, 0.5, 0.5], ["Pd", "2h", 0.5, 0.5, 0.252], ["Pd", "4i", 0, 0.5, 0.1262], ["Pd", "4i", 0, 0.5, 0.3788], ["Zn", "1b", 0, 0, 0.5]], "relaxed_in": "r²SCAN", "starting_structure": "a calculated one from the Alexandria database"}, "ground_state": {"method": "r²SCAN", "program": "our DFT code", "energy_above_hull_meV_per_atom": 22, "magnetic_order": "none"}, "notes_on_the_results": {"notes": ["At Zn, a coarser mesh of k-points changes the gradient by 15%.", "The gradient at Pd1, Pd2, Pd3, Pd4 and Pd5 is what is left of large parts that cancel. In our repeats of gradients over 0.3 × 10²¹ V/m² that passed our other checks, our DFT code's and VASP's sizes differed by over a quarter at 3 of 36 sites of Pd and 12 of 55 of Pt.", "At Mg1, Mg2, Pd1, Pd2, Pd3, Pd4 and Pd5, a coarser mesh of k-points may change the gradient by up to a quarter, or by 0.04 × 10²¹ V/m² where it is small.", "At Mg1 the asymmetry comes out as 0.00, and 25Mg's coupling and highest NQR line as 0.103 and 0.031 MHz. Only Vzz is given as a value, and it shows only that the gradient is near zero, since in a metal so small a one may be mostly the k-mesh's noise.", "At Mg2 the asymmetry comes out as 0.00, and 25Mg's coupling and highest NQR line as 0.069 and 0.021 MHz. Only Vzz is given as a value, and it shows only that the gradient is near zero, since in a metal so small a one may be mostly the k-mesh's noise."]}, "run_times": {"this_property": ["Our DFT code, r²SCAN single point with electric field gradients (16 atoms, 768 k-points): 18 s on 16 vCPUs (Intel Xeon).", "Our DFT code, r²SCAN single point with electric field gradients (16 atoms, 392 k-points): 64 s on 4 vCPUs (Intel Xeon).", "Together these used 9.1 vCPU-minutes."]}}